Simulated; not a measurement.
{"what": "the N 1s XPS line, atom by atom", "series": ["the N 1s line in this stack, by the atom's bonds and depth, with typical atoms of the commonest and the most unlike bondings", "the core lines of Al₀.₂₅Ga₀.₇₅N on GaN(0001) and of stacks of the same bonding, by the barrier's share of Al", "the N 1s line of a film, from that of the GaN beside it, by the film", "the N 1s line of N in each bonding at an interface, from that of the GaN there, by the stack"], "stack": "Al₀.₂₅Ga₀.₇₅N on GaN(0001)", "model": "The clean cell has 320 atoms and is 12.7 × 11.0 Å in the plane. It repeats 13 Å of GaN and 13 Å of Al₀.₂₅Ga₀.₇₅N, with no vacuum. The cell is a coherent (0001) superlattice of 13 Å of GaN and 13 Å of Al₀.₂₅Ga₀.₇₅N, with GaN's r²SCAN lattice constant in the plane (a = 3.184 Å). The Al₀.₂₅Ga₀.₇₅N is stretched by 0.7%. An alloy is ordered, so that each site's four neighbours have their sublattice's mean composition, and its band edges differ somewhat from a random one's. The stack has no carriers to screen its interfaces' polarisation charges, so each layer has a field, and there is no electron gas. It was built from the ideal lattices, and r²SCAN relaxed its atoms and its period.", "method": "XPS binding energies by ΔSCF in VASP 6.6.1, with plane waves to 420 eV and PAW potentials, in the screened hybrid HSE06, the meta-GGA r²SCAN and the GGA PBEsol, each self-consistent. A binding energy is the total energy with one core electron taken from one atom, less the ground state's, with the atoms held. The valence electrons relax about the hole. The hole is spherical and has no spin, and the other core electrons are frozen, so there are no multiplets, spin–orbit splittings, satellites or widths. The structures were relaxed beforehand in our DFT code's HSE06. The runs have the one k-point (¼, ¼, ¼). The electron leaves the cell, and the hole's periodic images are removed by this study's own solution of Komsa and Pasquarello's model, with the layers' calculated optical permittivities. That leaves a lone hole at its nearest interface, with the thick layer on each side going on for ever, and with any layer of under 8.5 Å between them as it is. No layer has free carriers. The PAW files are Al_GW, Ga_d and N. VASP's warning from BRMIX comes once, as a charged cell's run starts from neutral atoms' densities, and is harmless there. Where mixing didn't settle, a run went on by direct minimisation, and any error from FEXCP is that first try's.", "known_errors": "Against measurements, this study's HSE06 values (r²SCAN's at metals) were off on average by 0.32 eV (28.4%) in 55 shifts of atoms at interfaces or defects (with the right sign in 50 of the 51 of 0.3 eV or more), 0.33 eV (12.1%) in 16 shifts between layers (with the right sign in 16 of the 16 of 0.3 eV or more) and 0.42 eV (42% of a typical shift of 1 eV) in 38 lines counted from another element's or from a metal's Fermi level. Our marks are 25% with nine right signs in ten for each of the first two groups, and 0.5 eV for the third. By those, the first misses. Without GeO₂'s values, whose miss led us to change Ge's PAW file, the first group was 0.29 eV (26.6%) off, and the first misses. 49 more measured values have no calculated one. A measured peak's assignment to a bonding is itself often inferred, and some were measured on another shell, as Ga's and Ge's 3d. As a test of the frozen core, HSE06's shifts between gas molecules were set against all-electron ΔSCF in PySCF: N 1s was, on average over 5 shifts, 0.07 eV (2%) off. In r²SCAN, a cell of twice the area moved six shifts in three clean stacks by up to 0.04 eV (4% of a shift of 1 eV), and a 4 × 4 mesh of k-points by up to 0.01. A shift between two layers includes this model's interface dipole. Its error can only be judged from the band offsets, which have the functional's own error too.", "conventions": "A shift is positive where the binding energy is higher, and counts from a layer's mean line in the clean stack: N 1s from that of the GaN. A mean line is that of the layer's regular inner atoms, with their mean initial state and the mean screening of up to three of them. A shift's initial-state part is that of the core's Kohn–Sham level in the ground state, and its final-state part is the rest, which comes from how the hole is screened. Each binding energy is calculated as a difference from the same line in a gas, and put on an absolute scale by the measured N 1s at 405.56 eV in NH₃ (as given in Huang, J. Chem. Theory Comput., 20, 7990, 2024). A shift uses no measured value. The valence edge of GaN is its bulk's, at the layer's middle in the clean stack, in each functional's own bands, and a crystal's includes spin–orbit coupling. Its distance from this cell's last filled level is our DFT code's, with r²SCAN's for PBEsol. A measurement from the Fermi level is higher by that level's height over the edge. An IAO charge is an atom's charge in our DFT code's intrinsic atomic orbitals, in HSE06, without the hole. Atoms keep their numbers in the clean stack. A depth counts from the plane that divides two layers, which an interface's own atoms can lie on either side of. Interface 1 is the Ga face, (0001), of GaN under Al₀.₂₅Ga₀.₇₅N. Interface 2 is the N face, (000-1), of GaN against Al₀.₂₅Ga₀.₇₅N.", "mean_lines": [{"line": "N 1s", "layer": "GaN", "inner_atoms": 48, "of_which_a_hole_counts_in_the_mean": 1, "shift_eV": "the zero", "N 1s binding energy from the valence edge of GaN, eV": {"HSE06": 395.25, "r²SCAN": 395.71, "PBEsol": 396.17}, "standard_deviation_of_their_initial_state_shifts_in_PBEsol_eV": 0.02, "slope_of_the_layer's_initial_state_shifts_along_z_in_PBEsol_eV_per_nm": 0.08, "part of the line that is screening by the other layers, in the continuum model, eV": 0.0}, {"line": "N 1s", "layer": "Al₀.₂₅Ga₀.₇₅N", "inner_atoms": 48, "of_which_a_hole_counts_in_the_mean": 1, "shift_eV": {"HSE06": -0.06, "r²SCAN": -0.05, "PBEsol": -0.06}, "N 1s binding energy from the valence edge of GaN, eV": {"HSE06": 395.19, "r²SCAN": 395.66, "PBEsol": 396.1}, "standard_deviation_of_their_initial_state_shifts_in_PBEsol_eV": 0.03, "slope_of_the_layer's_initial_state_shifts_along_z_in_PBEsol_eV_per_nm": -0.09, "part of the line that is screening by the other layers, in the continuum model, eV": 0.0}], "atoms_with_a_hole": [{"atom": "N161", "place": "1.0 Å into the Al₀.₂₅Ga₀.₇₅N from interface 1", "bonds_angstrom": {"Ga189": 1.945, "Ga185": 1.945, "Ga181": 1.945, "Ga145": 1.948}, "iao_charge": -0.86, "N 1s shift, eV": {"HSE06": 0.02, "r²SCAN": 0.02, "PBEsol": 0.02}, "parts_of_PBEsol's_shift_eV": {"initial_state": 0.01, "final_state": 0.01}}, {"atom": "N171", "place": "1.0 Å into the Al₀.₂₅Ga₀.₇₅N from interface 1", "bonds_angstrom": {"Al179": 1.901, "Ga183": 1.956, "Ga192": 1.956, "Ga155": 1.961}, "iao_charge": -0.91, "N 1s shift, eV": {"HSE06": 0.01, "r²SCAN": 0.01, "PBEsol": -0.01}, "parts_of_PBEsol's_shift_eV": {"initial_state": -0.13, "final_state": 0.12}}, {"atom": "N229", "place": "6.1 Å into the Al₀.₂₅Ga₀.₇₅N from interface 1", "bonds_angstrom": {"Al241": 1.899, "Ga249": 1.956, "Ga255": 1.956, "Ga213": 1.958}, "iao_charge": -0.91, "N 1s shift, eV": {"HSE06": -0.04, "r²SCAN": -0.03, "PBEsol": -0.05}, "parts_of_PBEsol's_shift_eV": {"initial_state": -0.18, "final_state": 0.13}}, {"atom": "N1", "place": "0.9 Å into the GaN from interface 2", "bonds_angstrom": {"Al305": 1.9, "Ga29": 1.95, "Ga21": 1.95, "Ga25": 1.95}, "iao_charge": -0.91, "N 1s shift, eV": {"HSE06": -0.12, "r²SCAN": -0.11, "PBEsol": -0.12}, "parts_of_PBEsol's_shift_eV": {"initial_state": -0.25, "final_state": 0.13}}, {"atom": "N13", "place": "1.0 Å into the GaN from interface 2", "bonds_angstrom": {"Ga17": 1.943, "Ga24": 1.945, "Ga26": 1.945, "Ga317": 1.953}, "iao_charge": -0.86, "N 1s shift, eV": {"HSE06": -0.05, "r²SCAN": -0.04, "PBEsol": -0.04}, "parts_of_PBEsol's_shift_eV": {"initial_state": -0.05, "final_state": 0.01}}, {"atom": "N76", "place": "6.2 Å into the GaN from interface 2", "bonds_angstrom": {"Ga88": 1.944, "Ga95": 1.945, "Ga84": 1.945, "Ga60": 1.957}, "iao_charge": -0.85, "N 1s shift, eV": {"HSE06": 0.0, "r²SCAN": 0.0, "PBEsol": 0.0}, "parts_of_PBEsol's_shift_eV": {"initial_state": 0.0, "final_state": 0.0}}], "agreement_of_the_functionals_on_those_shifts": {"margin": 0.1, "all methods": {"on_each_atom's_sign": {"agree": 1, "disagree": 0, "too_close_to_tell": 5}, "on_each_pair's_order": {"agree": 3, "disagree": 0, "too_close_to_tell": 12}}, "r²SCAN against HSE06": {"on_each_atom's_sign": {"agree": 1, "disagree": 0, "too_close_to_tell": 5}, "on_each_pair's_order": {"agree": 3, "disagree": 0, "too_close_to_tell": 12}, "mean_difference": 0.005, "mean_absolute_difference_as_percent_of_the_mean_size": null, "mean_absolute_difference_in_changes_between_atoms_as_percent_of_their_mean_size": null}, "PBEsol against HSE06": {"on_each_atom's_sign": {"agree": 1, "disagree": 0, "too_close_to_tell": 5}, "on_each_pair's_order": {"agree": 3, "disagree": 0, "too_close_to_tell": 12}, "mean_difference": -0.00333, "mean_absolute_difference_as_percent_of_the_mean_size": null, "mean_absolute_difference_in_changes_between_atoms_as_percent_of_their_mean_size": null}}, "PBEsol's initial-state shifts of all the N atoms, with no hole": [{"layer": "GaN", "bonded_to": "three Ga and one Al", "atoms": 4, "mean_eV": -0.25, "range_eV": [-0.25, -0.25]}, {"layer": "GaN", "bonded_to": "four Ga", "atoms": 76, "mean_eV": 0.0, "range_eV": [-0.05, 0.05]}, {"layer": "Al₀.₂₅Ga₀.₇₅N", "bonded_to": "three Ga and one Al", "atoms": 76, "mean_eV": -0.19, "range_eV": [-0.27, -0.13]}, {"layer": "Al₀.₂₅Ga₀.₇₅N", "bonded_to": "four Ga", "atoms": 4, "mean_eV": 0.01, "range_eV": [0.01, 0.01]}], "median minutes for one hole on 32 CPUs, with each functional starting from the last one's orbitals": {"PBEsol": 10.5, "r²SCAN": 6.1, "HSE06": 98.6}, "run_times": ["single points of the ground state in VASP, in PBEsol, then r²SCAN, then HSE06 (320 atoms): 9,010 s on 32 vCPUs (AMD EPYC).", "single points with a core hole in VASP, in PBEsol, then r²SCAN, then HSE06, 6 runs (320 atoms): 5,377 to 8,590 s each on 32 vCPUs (AMD EPYC, Intel Xeon)."]}